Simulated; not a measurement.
{"material": "amorphous SiO₂/largely crystalline HfO₂ with an oxide layer of 50% Ge and 50% Ho", "family": "dipole layers between amorphous silica and largely crystalline hafnia", "design": {"dopant": "Ho", "codopant": "Ge", "share": 50}, "added_cations_1e14_per_cm2": {"Ge": 3.63, "Ho": 3.63}, "method": "Learned potentials made this structure. NEP89 quenched the two films, and PET-MAD relaxed them, and then, with every mass set to 25 u, melted the middle of the stack at 5000 K, held it at 3200 K for 4.5 ps, cooled it to 1400 K in 9 ps and then to 100 K, and relaxed it. r²SCAN in our DFT code at 500 eV (PAW, Γ point, dipole correction) then relaxed it for up to 12 steps, towards 0.12 eV/Å. Atoms tagged 0 stayed where the potentials put them, and those tagged 2 moved as one body. The undoped stacks' and crystalline oxides' values were calculated beforehand in our DFT code, with the same PAW files. A threshold shift is the vacuum step of a blank, which is the same stack with a layer of HfO₂, less this stack's. The learned potential is poor for open 4f shells, so it melted Y in place of Ho, and only the DFT relaxation tells the two apart. There Ho is trivalent, with its 4f electrons held in the core, so their levels are left out of the gap.", "check_against_measurements": "This method missed its check: for six elements, differences between mean shifts were 0.32 V off, where 0.25 was allowed and predicting no change gives 0.44. That supports a large change's direction, and not its size. The other quantities are unchecked. No measured shift was compared for Ge. No measured shift was compared for Ho.", "limits": "There is no silicon channel, gate metal or fixed charge, and the layer was put at the interface by hand. The potentials have no explicit long-range electrostatics. PET-MAD's energies favour large dipoles more than r²SCAN's do, so it probably exaggerates differences between layers. The slab's free faces can set its gap. The melt's height is fixed by an assumed volume for each oxide, which the added thickness mostly repeats.", "note": "This is one small glass. Its step scatters from glass to glass by 0.6 to 1.2 V, depending on the layer, so only the mean of many is a prediction. A state's shares are as our DFT code divides it among the atoms, and another division would give other shares.", "caution": "Some of these results are doubtful; see the notes after them.", "zero_of_the_shifts": "The blank only adds HfO₂ to HfO₂, which should shift nothing, yet its vacuum step lies 0.26 ± 0.05 V from that of the stack with no layer, for an unknown cause. So the zero of these shifts is unsure by about that much, and those from the blank were mostly more negative than the measured ones. This layer's mean shift is negative from the blank and positive from the stack with no layer, so the calculation doesn't show which way it moves a threshold.", "threshold_shift_of_all_cells_V": {"mean": -0.225, "standard_error": 0.069, "cells": 126, "mean_from_the_stack_with_no_layer": 0.033}, "r2SCAN": {"vacuum_step_hafnia_less_silica_eV": -0.1, "slab_gap_eV": 3.574, "highest_filled_state_shares": {"Si": 0.0, "O": 0.95, "Hf": 0.04, "Ge": 0.0, "Ho": 0.0}, "lowest_empty_state_shares": {"Si": 0.13, "O": 0.63, "Hf": 0.03, "Ge": 0.19, "Ho": 0.02}, "threshold_shift_V": -1.526, "largest_force_left_eV_per_angstrom": 0.111, "dopants": {"Ge": {"effective_coordination_number": 3.85, "oxygen_bond_angstrom": 1.758, "share_of_its_oxygens_on_Si": 0.38, "share_of_its_oxygens_on_Hf": 0.56}, "Ho": {"effective_coordination_number": 5.52, "oxygen_bond_angstrom": 2.272, "share_of_its_oxygens_on_Si": 0.63, "share_of_its_oxygens_on_Hf": 0.53}}, "Si_O_Si_bridges": 39, "oxygens_on_one_Si": 18, "O_O_bonds": 0}, "structure_from_the_learned_potentials": {"cell_angstrom": [10.5, 10.5, 29.0], "elements": "Si Si O O Si O O Si O Si Si Si O O O O Si Si O O O O Si O O O O O Si O Si O O O O O Si O Si O Si O O O O O O O O O Si O Si Si Si Si O Si O O O O O Si Si O O O O O O Si O O O O O O Hf O O O O O Hf O O Hf O Hf O O Hf O O O Hf Hf O Hf Hf O O Hf O O O O Hf Hf O Hf Hf Hf O O O O Hf O O O O O O O Hf O Hf Hf O O Hf O O O O Hf Hf Hf O Hf O O O O Ge O O O Ge O Ho O Ge O O O Ho O Ho Ge O O Ho O", "tags": "1001111011100101110100101010010110101001110001111110100011100001001110101122122121122222211111211212222112122221212111122211111121222121212111221111111111111111111111", "positions_angstrom": [[10.486, 6.964, 15.038], [10.06, 7.42, 6.267], [2.42, 7.739, 7.405], [3.703, 8.083, 9.72], [8.637, 2.353, 16.394], [0.646, 3.584, 9.389], [4.067, 4.058, 9.994], [6.4, 3.985, 6.813], [5.861, 10.376, 10.841], [4.409, 0.189, 14.866], [8.51, 2.387, 11.314], [7.18, 6.887, 5.96], [9.618, 8.591, 7.319], [1.988, 0.996, 10.632], [2.889, 2.609, 8.329], [0.802, 9.366, 9.752], [0.621, 3.888, 10.972], [7.513, 4.808, 9.544], [6.654, 5.325, 5.871], [8.2, 3.575, 10.305], [2.307, 5.9, 5.61], [6.117, 7.909, 5.23], [4.819, 4.852, 11.169], [0.992, 3.598, 6.803], [4.802, 1.608, 15.523], [8.722, 7.001, 5.401], [9.965, 7.728, 11.214], [6.251, 1.048, 8.377], [8.091, 9.01, 7.683], [4.899, 4.145, 12.601], [3.432, 8.661, 8.255], [1.877, 4.071, 11.875], [9.888, 2.662, 15.35], [0.709, 1.144, 8.251], [6.187, 5.246, 10.374], [4.889, 4.062, 7.383], [9.121, 6.377, 11.226], [2.571, 5.163, 8.084], [4.986, 8.916, 5.855], [2.011, 8.021, 11.732], [1.597, 0.176, 9.231], [0.31, 10.04, 12.255], [0.806, 8.001, 5.363], [0.138, 6.085, 7.028], [6.625, 2.439, 6.232], [10.245, 2.427, 11.497], [8.095, 1.071, 10.511], [9.417, 7.947, 14.254], [5.606, 4.345, 16.087], [8.476, 6.106, 9.767], [3.541, 7.738, 11.269], [2.778, 10.134, 8.248], [0.651, 8.79, 11.261], [1.266, 2.675, 8.138], [3.678, 4.028, 8.449], [6.469, 0.862, 6.752], [3.881, 6.178, 11.547], [5.668, 9.717, 12.33], [9.612, 5.874, 15.937], [7.447, 4.266, 8.012], [7.717, 10.283, 6.696], [4.834, 8.659, 7.461], [3.55, 8.438, 5.168], [6.933, 0.275, 9.694], [1.484, 5.181, 6.858], [7.299, 7.582, 7.446], [2.823, 10.471, 15.121], [7.736, 9.462, 9.183], [6.871, 7.172, 15.152], [5.354, 0.035, 5.827], [4.552, 8.566, 12.177], [2.321, 7.546, 5.79], [5.277, 9.493, 15.517], [8.422, 3.804, 17.155], [3.692, 4.268, 23.781], [6.137, 7.762, 23.828], [10.252, 1.277, 19.684], [6.457, 6.01, 22.016], [7.574, 0.762, 22.296], [6.058, 6.571, 17.603], [3.736, 6.007, 21.82], [8.076, 6.419, 12.474], [2.926, 7.783, 20.174], [8.99, 9.51, 21.819], [7.574, 4.261, 22.302], [8.944, 7.762, 23.777], [3.69, 0.763, 23.771], [2.325, 7.759, 22.298], [6.132, 0.758, 23.821], [4.681, 2.861, 19.732], [7.65, 0.545, 20.182], [3.794, 3.1, 17.964], [1.642, 9.578, 16.642], [7.642, 4.576, 14.6], [8.938, 0.764, 23.773], [3.578, 8.877, 17.52], [4.818, 7.679, 16.341], [10.238, 6.01, 23.405], [2.486, 3.954, 20.096], [2.325, 4.261, 22.302], [4.99, 9.508, 23.4], [6.456, 2.512, 22.014], [1.21, 9.511, 22.018], [10.207, 5.063, 17.941], [8.392, 5.986, 18.265], [6.136, 4.257, 23.832], [10.041, 5.03, 11.511], [8.984, 2.515, 21.82], [4.987, 6.009, 23.408], [2.322, 0.762, 22.3], [3.735, 2.518, 21.822], [2.984, 5.903, 19.424], [7.577, 7.76, 22.302], [8.435, 2.475, 19.506], [1.206, 6.01, 22.011], [2.114, 0.662, 20.238], [7.129, 7.864, 20.201], [1.35, 9.315, 18.68], [1.341, 2.459, 19.021], [8.942, 4.268, 23.778], [3.738, 9.508, 21.816], [1.205, 2.511, 22.011], [8.594, 1.401, 17.706], [7.627, 4.29, 20.246], [6.421, 9.494, 18.073], [4.552, 0.813, 19.273], [3.331, 9.701, 19.412], [0.327, 0.279, 15.856], [10.237, 9.509, 23.407], [6.779, 5.972, 19.506], [0.887, 7.758, 23.828], [0.881, 0.762, 23.829], [4.987, 2.51, 23.407], [0.716, 5.912, 14.006], [0.885, 4.258, 23.828], [10.129, 3.675, 19.382], [3.694, 7.761, 23.77], [0.079, 9.922, 20.046], [10.236, 2.511, 23.405], [7.399, 5.522, 16.393], [9.205, 9.07, 18.974], [1.367, 1.947, 15.75], [6.461, 9.509, 22.008], [8.984, 6.012, 21.819], [0.951, 3.445, 17.252], [8.002, 2.664, 12.782], [7.549, 9.408, 19.345], [3.53, 5.865, 17.457], [5.01, 0.353, 13.298], [6.427, 2.587, 18.848], [3.943, 4.314, 16.694], [7.046, 9.047, 12.892], [9.528, 4.238, 13.863], [1.454, 1.903, 13.59], [7.762, 7.682, 13.745], [7.359, 1.832, 15.58], [2.016, 1.142, 17.543], [3.91, 6.747, 14.904], [6.045, 0.996, 17.346], [4.99, 4.968, 19.671], [6.116, 3.025, 14.222], [1.049, 1.128, 12.152], [2.92, 3.806, 15.329], [1.114, 6.067, 18.782], [2.867, 5.275, 13.667], [0.992, 7.848, 15.895]]}, "structure_after_r2SCAN": {"cell_angstrom": [10.5, 10.5, 29.0], "elements": "Si Si O O Si O O Si O Si Si Si O O O O Si Si O O O O Si O O O O O Si O Si O O O O O Si O Si O Si O O O O O O O O O Si O Si Si Si Si O Si O O O O O Si Si O O O O O O Si O O O O O O Hf O O O O O Hf O O Hf O Hf O O Hf O O O Hf Hf O Hf Hf O O Hf O O O O Hf Hf O Hf Hf Hf O O O O Hf O O O O O O O Hf O Hf Hf O O Hf O O O O Hf Hf Hf O Hf O O O O Ge O O O Ge O Ho O Ge O O O Ho O Ho Ge O O Ho O", "tags": "1001111011100101110100101010010110101001110001111110100011100001001110101122122121122222211111211212222112122221212111122211111121222121212111221111111111111111111111", "positions_angstrom": [[10.511, 6.777, 14.889], [10.06, 7.42, 6.267], [2.42, 7.739, 7.405], [3.721, 8.068, 9.704], [8.676, 2.081, 16.1], [0.621, 3.583, 9.355], [4.106, 4.058, 9.969], [6.4, 3.985, 6.813], [5.932, 10.403, 10.815], [4.461, 0.059, 14.733], [8.549, 2.336, 11.236], [7.18, 6.887, 5.96], [9.618, 8.591, 7.319], [2.017, 0.968, 10.575], [2.889, 2.609, 8.329], [0.8, 9.337, 9.713], [0.644, 3.87, 10.938], [7.538, 4.804, 9.538], [6.654, 5.325, 5.871], [8.22, 3.558, 10.272], [2.307, 5.9, 5.61], [6.117, 7.909, 5.23], [4.853, 4.85, 11.15], [0.992, 3.598, 6.803], [4.804, 1.443, 15.478], [8.722, 7.001, 5.401], [10.016, 7.676, 11.183], [6.251, 1.048, 8.377], [8.091, 9.01, 7.683], [4.917, 4.096, 12.549], [3.432, 8.661, 8.255], [1.932, 4.056, 11.775], [9.921, 2.428, 15.059], [0.709, 1.144, 8.251], [6.218, 5.259, 10.356], [4.889, 4.062, 7.383], [9.157, 6.341, 11.177], [2.571, 5.163, 8.084], [4.986, 8.916, 5.855], [2.051, 8.05, 11.714], [1.585, 0.155, 9.206], [0.295, 10.031, 12.193], [0.806, 8.001, 5.363], [0.138, 6.085, 7.028], [6.625, 2.439, 6.232], [10.277, 2.411, 11.483], [8.219, 1.048, 10.353], [9.459, 7.817, 14.162], [5.65, 4.09, 15.924], [8.531, 6.08, 9.706], [3.575, 7.735, 11.264], [2.778, 10.134, 8.248], [0.67, 8.767, 11.233], [1.266, 2.675, 8.138], [3.678, 4.028, 8.449], [6.469, 0.862, 6.752], [3.91, 6.171, 11.517], [5.754, 9.697, 12.276], [9.623, 5.635, 15.711], [7.447, 4.266, 8.012], [7.717, 10.283, 6.696], [4.834, 8.659, 7.461], [3.55, 8.438, 5.168], [6.98, 0.271, 9.66], [1.484, 5.181, 6.858], [7.299, 7.582, 7.446], [2.892, 10.244, 14.863], [7.729, 9.422, 9.176], [6.912, 7.025, 15.037], [5.354, 0.035, 5.827], [4.613, 8.572, 12.127], [2.321, 7.546, 5.79], [5.38, 9.375, 15.334], [8.46, 3.525, 16.867], [3.79, 3.931, 23.498], [6.236, 7.426, 23.546], [10.318, 0.934, 19.387], [6.555, 5.674, 21.733], [7.672, 0.426, 22.013], [6.089, 6.3, 17.435], [3.834, 5.671, 21.537], [8.069, 6.374, 12.374], [3.006, 7.459, 19.892], [9.089, 9.173, 21.536], [7.673, 3.925, 22.019], [9.043, 7.426, 23.494], [3.789, 0.427, 23.488], [2.424, 7.423, 22.015], [6.231, 0.421, 23.538], [4.781, 2.5, 19.466], [7.721, 0.182, 19.868], [3.761, 2.823, 17.784], [1.711, 9.368, 16.396], [7.608, 4.414, 14.384], [9.037, 0.428, 23.49], [3.66, 8.66, 17.262], [4.952, 7.511, 16.15], [10.337, 5.674, 23.122], [2.507, 3.648, 19.872], [2.424, 3.925, 22.02], [5.089, 9.172, 23.117], [6.554, 2.176, 21.731], [1.309, 9.174, 21.735], [10.245, 4.768, 17.727], [8.424, 5.661, 18.058], [6.234, 3.921, 23.549], [10.05, 4.984, 11.47], [9.083, 2.179, 21.537], [5.086, 5.672, 23.125], [2.421, 0.426, 22.018], [3.834, 2.182, 21.539], [3.038, 5.571, 19.19], [7.675, 7.423, 22.019], [8.502, 2.138, 19.225], [1.305, 5.673, 21.728], [2.216, 0.391, 19.96], [7.206, 7.538, 19.932], [1.437, 9.036, 18.425], [1.405, 2.164, 18.794], [9.041, 3.931, 23.495], [3.837, 9.171, 21.533], [1.304, 2.174, 21.728], [8.665, 1.107, 17.398], [7.684, 3.933, 19.971], [6.564, 9.115, 17.722], [4.67, 0.465, 18.964], [3.404, 9.394, 19.162], [0.399, 0.05, 15.56], [10.336, 9.173, 23.124], [6.814, 5.629, 19.298], [0.986, 7.422, 23.545], [0.98, 0.426, 23.547], [5.086, 2.174, 23.124], [0.744, 5.755, 13.842], [0.984, 3.922, 23.545], [10.177, 3.352, 19.132], [3.793, 7.425, 23.487], [0.138, 9.589, 19.778], [10.335, 2.174, 23.122], [7.414, 5.275, 16.212], [9.304, 8.712, 18.685], [1.408, 1.739, 15.542], [6.56, 9.172, 21.725], [9.083, 5.676, 21.537], [0.981, 3.182, 17.016], [7.974, 2.521, 12.676], [7.642, 9.042, 19.04], [3.584, 5.597, 17.25], [5.12, 0.369, 13.211], [6.499, 2.254, 18.545], [3.994, 4.036, 16.529], [7.123, 9.002, 12.817], [9.522, 4.117, 13.752], [1.658, 1.854, 13.445], [7.799, 7.608, 13.661], [7.388, 1.567, 15.303], [2.056, 0.865, 17.291], [3.992, 6.646, 14.718], [6.183, 0.634, 17.083], [5.045, 4.599, 19.418], [6.099, 2.825, 14.075], [1.091, 1.082, 12.08], [2.977, 3.633, 15.141], [1.165, 5.745, 18.551], [2.903, 5.155, 13.59], [1.023, 7.607, 15.775]]}, "notes_on_the_results": {"known_limit": "Where our DFT code holds a lanthanide's 4f shell in the core, it uses pslibrary's PAW files with an added f projector. That projector was set by agreement with VASP, so a repeat in VASP isn't wholly independent. "}, "run_times": ["melt and quench of 2 cells with the learned potential PET-MAD, 64 runs (166 atoms): 2,345 to 5,804 s each on 4 vCPUs (AMD EPYC, Intel Xeon).", "r²SCAN relaxation in our DFT code, 127 runs (166 atoms): 104 to 1,293 s each on 16 vCPUs (AMD EPYC, Intel Xeon).", "HSE06 single point in our DFT code, 4 runs (166 atoms): 643 to 992 s each on 16 vCPUs (AMD EPYC)."]}